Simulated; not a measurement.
{"series": "B in place of the Si on the dangling bonds in a stack of SiO₂ on the polar faces of 4H-SiC", "what_changes": "the site", "about": "These values are gathered from the members' own records, and the series may have further members that aren't given here. A pair of members is compared in the methods that have both. The methods disagree on it if two put it in opposite orders, each by more than any stated margin, and it's otherwise too close to tell if one is within that margin. Signs are counted likewise. A percentage is null where the mean size is within the margin. Agreement between methods doesn't show that they're right.", "quantities": [{"quantity": "the energy that passivation takes up, in eV, with atoms exchanged with their elements and the Fermi level at mid-gap in 4H-SiC", "methods_and_checks": ["Plane-wave PAW DFT, with waves that fade out about a cutoff of 510 eV and end at 561, the one k-point (¼, ¼, ¼) and 0.01 eV of Gaussian smearing. The meta-GGA r²SCAN and the screened hybrid HSE06 each relaxed all the atoms, at a fixed lattice. The learned potential PET-MAD proposed the forms. Each defect is in its lowest held charge, and a group such as OH is whole unless a note says otherwise. A layer's band edges are calculated apart, in the same functional on a k-mesh, and lined up by the potential at its inner atoms. They are the bulk material's, and lack a thin layer's confinement, though a monolayer's are those of the lone sheet. A crystal's have r²SCAN's shift from spin–orbit coupling, which nothing else has, and a glass's lie in the tails of its bands. Against 10 measured activation energies of H₂'s reaction with dangling bonds and of the H's loss, with zero-point terms, HSE06 was 0.35 eV off on average (16% of their size). That missed our marks, but beat predicting no change between like cases. The others' mean misses were: HISS 0.36 eV (17%), r²SCAN 0.39 eV (18%). At the Si and Ge of a channel, its barriers counted from H₂ in the gas were on average 0.33 eV too low (21%), and its energies to free an H atom 0.48 eV too high (18%). Some of the measured barriers count from H₂ dissolved in the oxide, which could move that first error by 0.1 eV (6%) either way. Those are all in Si, SiGe, SiC or SiO₂, and no other material's, passivant's or step's energy was checked. r²SCAN's anharmonic X–H stretches were on average 2.6% from 12 measured ones, some of them on free surfaces. That failed our check, as it did no better between like cases than predicting no change. Against 10 measured levels of dangling bonds at Si and SiC under SiO₂, HSE06 was 0.58 eV off on average (28% of the gap). That failed our check, as it did no better between like cases than predicting no change. On Si its +1/0 levels were on average 0.31 eV too low (28%), and its 0/−1 levels 0.13 eV too high (12%). On SiC those of a C adatom over a second-layer C, which may not be the measured centre, were 2.01 eV too high (62%). On the hollow site, which was tried afterwards, its +1/0 level was 0.43 eV too low (13%), and its 0/−1 level 0.92 eV too high (28%). Against 46 measured levels of main-group defects in bulk crystals, placed in the middle of such stacks' channels, HSE06 gave a value for 43, and was 0.13 eV off on average (7% of the gap). That missed our marks, but beat predicting no change between like cases. Against 24 measured levels of transition metals placed likewise, HSE06 was 0.18 eV off on average (13% of the gap). That passed our check. Against 9 measured levels in insulators, which are less surely assigned, HSE06 gave a value for 7, and was 0.54 eV off on average (8% of the insulator's calculated gap), mostly too low. That missed our marks, but beat predicting no change between like cases. Against 36 measured valence offsets at insulators, HSE06 was 0.73 eV off on average (36% of their size), mostly too low. That missed our marks, but beat predicting no change between like cases. HSE06's isotropic hyperfine couplings were a median of 22% from 9 measured ones. That missed our marks, but beat predicting no change between like cases. For SiO₂ on the polar faces of 4H-SiC, the HSE06 barrier for holes from 4H-SiC into amorphous SiO₂, at its (0001) face, is 0.64 eV (23%) under the median of 4 laboratories' measurements, which span 1.1 eV. For SiO₂ on the polar faces of 4H-SiC, the HSE06 barrier for electrons from the valence edge of 4H-SiC into amorphous SiO₂, at its (0001) face, is 0.72 eV (12%) under one laboratory's measurement."], "members": [{"member": "a dangling bond on Si, backed by three C, at H183, 0.8 Å into the 4H-SiC from interface 1, the Si face, (0001), of 4H-SiC under SiO₂", "note": "At mid-gap HSE06 has the charge +1 when bare, and 0 with the passivant.", "HSE06": -0.42, "HISS": -0.28, "r²SCAN": -0.51}, {"member": "a dangling bond on Si, backed by three O, at H189, 4.6 Å into the amorphous SiO₂ from interface 1, the Si face, (0001), of 4H-SiC under SiO₂", "note": "At mid-gap HSE06 has the charge +1 when bare, and 0 with the passivant.", "HSE06": -0.99, "HISS": -0.87, "r²SCAN": -1.09}], "agreement": {"margin": 0.05, "all methods": {"on_each_member's_sign": {"agree": 2, "disagree": 0}, "on_each_pair's_order": {"agree": 1, "disagree": 0}}, "HISS against HSE06": {"on_each_member's_sign": {"agree": 2, "disagree": 0}, "on_each_pair's_order": {"agree": 1, "disagree": 0}, "mean_difference": 0.13, "mean_absolute_difference_as_percent_of_the_mean_size": 18.4, "mean_absolute_difference_in_changes_between_members_as_percent_of_their_mean_size": 3.5}, "r²SCAN against HSE06": {"on_each_member's_sign": {"agree": 2, "disagree": 0}, "on_each_pair's_order": {"agree": 1, "disagree": 0}, "mean_difference": -0.095, "mean_absolute_difference_as_percent_of_the_mean_size": 13.5, "mean_absolute_difference_in_changes_between_members_as_percent_of_their_mean_size": 1.8}}}]}